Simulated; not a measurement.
{"formula": "Eu3Y(PO4)4", "space_group": "Cm", "property": "band gap", "method": {"name": "HSE06, without phonons or spin–orbit coupling", "program": "dft", "known_error": "We have no test on trivalent europium, whose empty 4f level may set the gap, and in our tests on three chalcogenides of divalent europium, whose gaps start from 4f levels, HSE06 was 1 to 1.5 eV narrower than the measured gap."}, "notes": ["Whether the gap is direct is left open, since the calculated cell is nearly 2 copies of a smaller one, whose bands it folds together.", "HSE06 with spin–orbit coupling isn't set up here for magnets.", "Spin–orbit coupling, which is left out, splits a partly filled f shell, and may change this gap markedly.", "The remaining notes are on the crystal's structure and ground state.", "r²SCAN puts Eu's filled 4f levels too high, which narrows the gap of a compound of divalent Eu or closes it, and its volume can be 5% too small. It also binds trivalent Eu too weakly, by about 0.6 eV for each Eu atom beyond its usual error, in our test against measurement.", "r²SCAN can choose the wrong magnetic order, or give one to a crystal that really has none."], "caution": "The crystal's structure or ground state is in some doubt; see the notes after the results.", "values": {"band_gap_eV": 3.26, "gap_type": null, "least_direct_gap_eV": null, "band_gap_with_spin_orbit_eV": null}, "structure": {"cell": {"a": 9.292, "b": 7.007, "c": 9.293, "beta": 97.88}, "sites": [["Eu", "2a", 0, 0, 0], ["Eu", "2a", 0.1246, 0, 0.6234], ["Eu", "2a", 0.5, 0, 0.498], ["Y", "2a", 0.6235, 0, 0.1226], ["P", "2a", 0.2501, 0, 0.2455], ["P", "2a", 0.3756, 0, 0.8744], ["P", "2a", 0.7476, 0, 0.7503], ["P", "2a", 0.8716, 0, 0.3709], ["O", "2a", 0.2106, 0, 0.8813], ["O", "2a", 0.2401, 0, 0.4093], ["O", "2a", 0.3822, 0, 0.7093], ["O", "2a", 0.4142, 0, 0.2353], ["O", "2a", 0.7062, 0, 0.3769], ["O", "2a", 0.7376, 0, 0.9143], ["O", "2a", 0.8781, 0, 0.2057], ["O", "2a", 0.9114, 0, 0.7405], ["O", "4b", 0.1709, 0.1734, 0.1674], ["O", "4b", 0.1692, 0.3277, 0.6709], ["O", "4b", 0.449, 0.327, 0.4485], ["O", "4b", 0.4542, 0.1718, 0.9527]], "relaxed_in": "r²SCAN", "starting_structure": "a guess, made by putting other elements into another crystal's structure, and relaxing or resizing it with learned potentials"}, "ground_state": {"method": "r²SCAN", "program": "dft", "energy_above_hull_meV_per_atom": 5, "band_gap_eV": 0.63, "magnetic_order": "ferromagnetic", "kind_of_order_is_decided_in_this_method": false}, "notes_on_the_results": {"notes": ["The remaining notes are on the crystal's structure and ground state.", "Its Eu has a moment of about 6 μB, which marks it as trivalent, or nearly so. The real trivalent ion has no moment in its ground state, since its orbital moment, which is left out here, cancels its spin. r²SCAN also puts its one empty majority-spin 4f level at or just above the Fermi level, which closes any real gap or makes it far too narrow.", "The magnetic order is undecided, since the lowest states are too close to rank with confidence."]}, "run_times": {"this_property": ["HSE06 single point with band energies (24 atoms, 30 k-points, bands at 7 k-points, spin-polarised): 3.0 min on 16 vCPUs (Intel Xeon)."]}}